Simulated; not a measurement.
{"formula": "LaPt2SbAs", "space_group": "P4/nmm", "property": "optical response and colour of a metal", "method": {"name": "r²SCAN", "program": "dft", "known_error": "In our tests on 21 metals, its reflectance near 633 nm missed the measured one by 4 percentage points in the median, but by 19 to 28 in copper, TiN and AuAl₂, and in an earlier test by 38 in VN."}, "notes": ["The spectrum is that of independent particles, without local fields or spin–orbit coupling. The free electrons' damping isn't calculated, but taken as 0.1 eV. The transitions between bands are smeared by 0.1 eV, and their lifetimes, which would smooth peaks and dips, are left out.", "A reflectance is a flat surface's at normal incidence, and the colour is that of its mirror reflection in daylight. They and ε are means over polarisations. The film is free-standing and has that mean ε, and the sunlight is AM1.5G. The sphere is far smaller than the wavelength, and a value for a range is a mean over photon energy.", "r²SCAN misplaces the f levels of La, so the transitions from or to them are unreliable.", "The lowest plasmon is taken as the first energy at which ε₁ rises through zero with an ε₂ under 2, or under 5 if that zero is sharp. The strongest peak of energy loss can lie far higher. Over 8 eV ε₁ often grazes zero, so the plasmon can be many eV wide, and another zero could have counted. Its energy hasn't been tested against measurement."], "structure": {"origin_choice": 2, "cell": {"a": 4.619, "c": 10.025}, "sites": [["La", "2c", 0.25, 0.25, 0.2588], ["Pt", "2a", 0.75, 0.25, 0], ["Pt", "2c", 0.25, 0.25, 0.6038], ["Sb", "2c", 0.25, 0.25, 0.866], ["As", "2b", 0.75, 0.25, 0.5]], "relaxed_in": "r²SCAN", "starting_structure": "a calculated one from the Open Quantum Materials Database"}, "values": {"unscreened_plasma_energy_of_free_electrons_eV": 3.85, "least_unscreened_plasma_energy_over_polarisations_eV": 2.51, "polarisation_of_plasmon_and_onset": "across c", "lowest_plasmon_eV": 13.18, "interband_onset_eV": null, "reflectance_percent": {"450 nm": 48, "550 nm": 47, "633 nm": 46, "650 nm": 47}, "permittivity_at_633_nm": {"ε1": 3.4, "ε2": 16}, "interband_ε2": {"0.5 eV": 48, "0.75 eV": 38, "1 eV": 32, "1.25 eV": 22, "1.5 eV": 15, "2 eV": 15, "3 eV": 11, "5 eV": 8.1}, "colour_CIELAB": {"L*": 74, "a*": -2, "b*": 0, "C*": 2}, "sunlight_absorbed_by_an_opaque_piece_percent": 46, "daylight_through_a_10_nm_film_percent": 27, "width_of_hyperbolic_range_eV": 0.0, "absorption_of_a_small_sphere_in_water_um2_per_um3": {"400 to 700 nm": 16, "700 to 1350 nm": 6.9}, "mean_interband_ε2_from_800_to_2500_nm": 30}, "ground_state": {"method": "r²SCAN", "program": "dft", "energy_above_hull_meV_per_atom": 42, "magnetic_order": "none"}, "notes_on_the_results": {"notes": ["The free electrons' plasma energy is 3.85 eV (4.4 across c and 2.5 along c). The plasmon is given for light polarised across c, where the crystal conducts best. That polarisation's ε₁ first rises through zero at 1.44 eV, but with an ε₂ of 16 that is too damped to count as a plasmon. The lowest zero that is sharp, or has little loss, is the plasmon at 13.18 eV.", "For light polarised across c, the ε₂ of the transitions between bands is already over 1 at 0.3 eV, the lowest energy that is looked at, so no onset is given. A clear window, in which it stays under 1 just above the plasmon, is looked for only where the plasmon lies under 5 eV.", "The absorption of a small sphere of it in water has no strong, clear peak between 0.5 and 5 eV, but rises to 52 μm² per μm³ by 5 eV. The sphere's plasmon needs ε₁ near −3.5 and a small ε₂.", "From 0.47 eV to 1.14 eV, ε₁ is negative for one polarisation and positive for another, and that is the widest of several such stretches. But to count as hyperbolic it has to be larger in size than ε₂ in both, and no such range is 0.05 eV wide. Within that stretch it comes nearest at 0.68 eV, where ε is −29 + 52i across c and 17 + 35i along c."]}, "run_times": {"this_property": ["r²SCAN single point with independent-particle optics (10 atoms, 294 k-points, 147-point k-mesh for the optics, 183 bands, k·p interpolation between the k-points): 91 s on 4 vCPUs (AMD EPYC)."]}}